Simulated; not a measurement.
{"formula": "MgHg4S5", "space_group": "P3m1", "property": "Raman spectrum", "method": {"name": "harmonic modes at Γ, from force constants by displacements in r²SCAN+rVV10, and Born charges and Raman tensors by perturbation theory in r²SCAN, with Placzek's formula for a powder's areas at 532 nm and 300 K, off resonance", "program": "The DFT code, with our own scripts for the modes, their symmetries and their areas", "known_error": "In our tests on 40 insulators, half of 110 measured Raman lines were met within 1.4%, and nine in ten within 7%."}, "notes": ["Strongest means of largest area. Widths aren't calculated, and a narrow line may stand taller.", "Only a few kinds of bond are examined in naming a mode's motion, so it may also stretch others.", "Polar modes are given at their transverse frequencies, with only the Raman area that is scattered within about 15 cm⁻¹ of those. Their longitudinal and oblique waves scatter at other frequencies, and are left out of the lines, the total and the shares.", "The values leave out spin–orbit coupling.", "The remaining notes are on the crystal's structure and ground state.", "The ground state's two gaps alone don't show whether spin–orbit coupling has inverted the bands."], "caution": "Some of these results are doubtful; see the notes after them.", "values": {"lines_allowed_by_symmetry": 38, "strongest_line_cm-1": null, "strongest_line_percent_of_area": null, "strongest_line_efficiency_1e-9_per_cm_per_sr": null, "total_efficiency_1e-9_per_cm_per_sr": null, "lines": [{"frequency_cm-1": 12, "symmetry": "E", "area_percent_of_strongest": null, "kinetic_energy_and_motion": "Hg 86%"}, {"frequency_cm-1": 12, "symmetry": "E", "area_percent_of_strongest": null, "kinetic_energy_and_motion": "Hg 82%, S 15%"}, {"frequency_cm-1": 18, "symmetry": "E", "area_percent_of_strongest": null, "kinetic_energy_and_motion": "Hg 91%"}, {"frequency_cm-1": 19, "symmetry": "E", "area_percent_of_strongest": null, "kinetic_energy_and_motion": "Hg 90%"}, {"frequency_cm-1": 19, "symmetry": "E", "area_percent_of_strongest": null, "kinetic_energy_and_motion": "Hg 90%"}, {"frequency_cm-1": 19, "symmetry": "E", "area_percent_of_strongest": null, "kinetic_energy_and_motion": "Hg 91%"}, {"frequency_cm-1": 21, "symmetry": "E", "area_percent_of_strongest": null, "kinetic_energy_and_motion": "Hg 90%"}, {"frequency_cm-1": 35, "symmetry": "A1", "area_percent_of_strongest": null, "kinetic_energy_and_motion": "Hg 86%"}, {"frequency_cm-1": 38, "symmetry": "A1", "area_percent_of_strongest": null, "kinetic_energy_and_motion": "Hg 81%, S 15%"}, {"frequency_cm-1": 48, "symmetry": "E", "area_percent_of_strongest": null, "kinetic_energy_and_motion": "S 48%, Mg 37%"}, {"frequency_cm-1": 54, "symmetry": "E", "area_percent_of_strongest": null, "kinetic_energy_and_motion": "S 54%, Mg 42%"}, {"frequency_cm-1": 62, "symmetry": "A1", "area_percent_of_strongest": null, "kinetic_energy_and_motion": "Hg 91%"}, {"frequency_cm-1": 67, "symmetry": "A1", "area_percent_of_strongest": null, "kinetic_energy_and_motion": "Hg 91%"}, {"frequency_cm-1": 80, "symmetry": "A1", "area_percent_of_strongest": null, "kinetic_energy_and_motion": "Hg 96%"}, {"frequency_cm-1": 86, "symmetry": "A1", "area_percent_of_strongest": null, "kinetic_energy_and_motion": "Hg 97%"}, {"frequency_cm-1": 90, "symmetry": "A1", "area_percent_of_strongest": null, "kinetic_energy_and_motion": "Hg 98%"}, {"frequency_cm-1": 149, "symmetry": "A1", "area_percent_of_strongest": null, "kinetic_energy_and_motion": "S 55%, Hg 24%, Mg 21%"}, {"frequency_cm-1": 165, "symmetry": "A1", "area_percent_of_strongest": null, "kinetic_energy_and_motion": "S 52%, Mg 40%"}, {"frequency_cm-1": 179, "symmetry": "E", "area_percent_of_strongest": null, "kinetic_energy_and_motion": "S 87%; stretches Hg–S"}, {"frequency_cm-1": 184, "symmetry": "E", "area_percent_of_strongest": null, "kinetic_energy_and_motion": "S 88%; stretches Hg–S"}, {"frequency_cm-1": 190, "symmetry": "E", "area_percent_of_strongest": null, "kinetic_energy_and_motion": "S 89%; stretches Hg–S"}, {"frequency_cm-1": 198, "symmetry": "E", "area_percent_of_strongest": null, "kinetic_energy_and_motion": "S 90%; stretches Hg–S"}, {"frequency_cm-1": 198, "symmetry": "E", "area_percent_of_strongest": null, "kinetic_energy_and_motion": "S 90%; stretches Hg–S"}, {"frequency_cm-1": 204, "symmetry": "A1", "area_percent_of_strongest": null, "kinetic_energy_and_motion": "S 75%; stretches Hg–S"}, {"frequency_cm-1": 206, "symmetry": "E", "area_percent_of_strongest": null, "kinetic_energy_and_motion": "S 91%; stretches Hg–S"}, {"frequency_cm-1": 212, "symmetry": "E", "area_percent_of_strongest": null, "kinetic_energy_and_motion": "S 92%; stretches Hg–S"}, {"frequency_cm-1": 215, "symmetry": "E", "area_percent_of_strongest": null, "kinetic_energy_and_motion": "S 92%; stretches Hg–S"}, {"frequency_cm-1": 254, "symmetry": "A1", "area_percent_of_strongest": null, "kinetic_energy_and_motion": "S 89%; stretches Hg–S"}, {"frequency_cm-1": 262, "symmetry": "A1", "area_percent_of_strongest": null, "kinetic_energy_and_motion": "S 91%; stretches Hg–S"}, {"frequency_cm-1": 273, "symmetry": "A1", "area_percent_of_strongest": null, "kinetic_energy_and_motion": "S 94%; stretches Hg–S"}, {"frequency_cm-1": 276, "symmetry": "A1", "area_percent_of_strongest": null, "kinetic_energy_and_motion": "S 94%; stretches Hg–S"}, {"frequency_cm-1": 282, "symmetry": "A1", "area_percent_of_strongest": null, "kinetic_energy_and_motion": "S 95%; stretches Hg–S"}, {"frequency_cm-1": 287, "symmetry": "A1", "area_percent_of_strongest": null, "kinetic_energy_and_motion": "S 98%; stretches Hg–S"}, {"frequency_cm-1": 292, "symmetry": "A1", "area_percent_of_strongest": null, "kinetic_energy_and_motion": "S 98%; stretches Hg–S"}, {"frequency_cm-1": 324, "symmetry": "E", "area_percent_of_strongest": null, "kinetic_energy_and_motion": "Mg 56%, S 44%; stretches Mg–S"}, {"frequency_cm-1": 324, "symmetry": "E", "area_percent_of_strongest": null, "kinetic_energy_and_motion": "Mg 56%, S 44%; stretches Mg–S"}, {"frequency_cm-1": 354, "symmetry": "A1", "area_percent_of_strongest": null, "kinetic_energy_and_motion": "Mg 55%, S 45%; stretches Mg–S"}, {"frequency_cm-1": 377, "symmetry": "A1", "area_percent_of_strongest": null, "kinetic_energy_and_motion": "Mg 57%, S 43%; stretches Mg–S"}], "optical_modes_by_where_symmetry_allows_them": {"Raman and infrared": "19A1 + 19E"}, "mean_electronic_permittivity": null}, "structure": {"cell": {"a": 4.138, "c": 33.705}, "sites": [["Mg", "1a", 0, 0, 0], ["Mg", "1a", 0, 0, 0.1949], ["Hg", "1a", 0, 0, 0.3927], ["Hg", "1a", 0, 0, 0.596], ["Hg", "1a", 0, 0, 0.7995], ["Hg", "1b", "1/3", "2/3", 0.0954], ["Hg", "1b", "1/3", "2/3", 0.2905], ["Hg", "1b", "1/3", "2/3", 0.4943], ["Hg", "1b", "1/3", "2/3", 0.6977], ["Hg", "1b", "1/3", "2/3", 0.901], ["S", "1a", 0, 0, 0.1221], ["S", "1a", 0, 0, 0.3169], ["S", "1a", 0, 0, 0.5203], ["S", "1a", 0, 0, 0.7237], ["S", "1a", 0, 0, 0.9272], ["S", "1b", "1/3", "2/3", 0.0196], ["S", "1b", "1/3", "2/3", 0.2145], ["S", "1b", "1/3", "2/3", 0.4185], ["S", "1b", "1/3", "2/3", 0.622], ["S", "1b", "1/3", "2/3", 0.8254]], "relaxed_in": "r²SCAN+rVV10", "starting_structure": "a calculated one from the Alexandria database"}, "ground_state": {"method": "r²SCAN+rVV10", "program": "dft", "energy_above_hull_meV_per_atom": 52, "magnetic_order": "none"}, "notes_on_the_results": {"notes": ["In r²SCAN+rVV10 the crystal has almost no gap, so any laser would be in resonance.", "In r²SCAN+rVV10 the least direct gap is only 0.18 eV, under our limit of 0.3 eV, below which the response to a field may not be converged.", "In r²SCAN+rVV10 the least direct gap is only 0.18 eV, under our limit of 0.7 eV, below which a response of third order depends strongly on the gap, and may not be converged. So the lines' areas, the permittivity and any longitudinal frequency are unsettled, and nothing that rests on them counts as a value.", "Its lines under 50 cm⁻¹ aren't counted among the strongest, in the shares or in the efficiencies. They lie close to the laser's own line, and their areas go nearly as the inverse square of an unsure frequency. As calculated, and in percent of the strongest line above 50 cm⁻¹, those areas are 1 at 12, 1 at 12, 81 at 18, 6 at 19, 21 at 19, 6 at 19, 4 at 21, 36 at 35, under 1 at 38 and 4 at 48 cm⁻¹.", "By the unsettled areas, the line of largest area above 50 cm⁻¹, at 254 cm⁻¹ and of symmetry A1, has an efficiency of 32235 × 10⁻⁹ per cm and steradian, and 33% of the area of all the transverse lines above 50 cm⁻¹. Together, they have 96583 × 10⁻⁹ per cm and steradian.", "In the vibration at 254 cm⁻¹, with the largest move of an atom taken as 0.1 Å, the first-order changes of length include −0.11 to +0.11 Å for Hg–S (2.54 to 2.56 Å long).", "For the three strongest lines above 50 cm⁻¹ by the unsettled areas, the sites with at least 15% of the kinetic energy are: S4 (26%), S8 (23%) and S2 (15%) in the A1 line at 254 cm⁻¹; Mg1 (29%), Mg2 (26%), S5 (20%) and S1 (18%) in the A1 line at 354 cm⁻¹; S3 (27%), S9 (19%), S2 (17%) and S10 (17%) in the A1 line at 262 cm⁻¹. An element's sites are numbered in the structure's order.", "With a least direct gap of only 0.18 eV in r²SCAN+rVV10, the Raman strengths are rough, and in our test a gap of 1.2 eV gave ZnO the wrong strongest line. They grow fast as a gap narrows, so any error in the gap shows in them, and a laser of 2.33 eV that is near the real gap, or above it, gives other strengths, by resonance.", "The lowest frequency is too near zero to tell whether the crystal would distort, since for such a vibration a real one under 20 cm⁻¹ can't be told from an imaginary one.", "Its harmonic spectrum, by frozen waves, leaves it unsettled whether any mode is imaginary.", "The remaining notes are on the crystal's structure and ground state.", "In r²SCAN+rVV10, a gap as narrow as this crystal's is often half the real one, or less."]}, "run_times": {"this_property": ["r²SCAN+rVV10 finite-difference Γ-point phonons with their ground state, 2 runs (20 atoms): 9.6 min (144 k-points) and 44 min (392 k-points) on 16 vCPUs.", "r²SCAN DFPT permittivity and Born charges with their ground state (20 atoms, 144 k-points, 576-point k-mesh for the density and further k-points of its own for the field's response): 2.8 min on 16 vCPUs (AMD EPYC).", "r²SCAN DFPT Raman tensors and χ⁽²⁾ with their ground state (20 atoms, 36 k-points, 242-point k-mesh for the density and further k-points of its own for the field's response): 35 min on 16 vCPUs (AMD EPYC).", "Together these used 24 vCPU-hours."]}}